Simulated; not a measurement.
{"formula": "YN", "space_group": "Fm-3m", "property": "an error bar on a formation energy", "method": {"name": "BEEF-vdW's ensemble, starting from the crystal as relaxed in r²SCAN", "program": "VASP 6.6.1", "settings": {"compare": "elements"}, "run_in": "BEEF-vdW", "as_run": ["Energies in BEEF-vdW, by VASP. Each spread is one standard deviation over its ensemble of functionals, with the structures and densities held.", "The crystal was relaxed again in BEEF-vdW, and its volume grew by 1.3%."], "by_quantity": ["formation energy: BEEF-vdW, with its ensemble's spread"], "in_general": "The crystal, its elements and competing phases are relaxed in BEEF-vdW, a trained functional with an ensemble of variants (Wellendorff et al., 2012). Of our 124 nonmagnetic compounds, 65% had a measured enthalpy within one spread. BEEF-vdW's formation enthalpies were 0.18 eV per atom too shallow for insulators, 0.12 for carbides, nitrides and borides, and about right for intermetallics. The spread misses errors that all variants share, as in NiO. VASP gives the energies, their parts, forces and stresses, and ASE makes the ensemble's members from the parts. Our own scripts step the structures to their minima, take differences between phases, and work out the members' spread and shares."}, "notes": ["Energies in BEEF-vdW, by VASP. Each spread is one standard deviation over its ensemble of functionals, with the structures and densities held.", "It wasn't set against any competing phase."], "structure": {"cell": {"a": 4.896}, "sites": [["Y", "4a", 0, 0, 0], ["N", "4b", 0.5, 0.5, 0.5]], "relaxed_in": "r²SCAN", "starting_structure": "a measured one from the Crystallography Open Database"}, "values": {"formation_energy_in_BEEF-vdW_in_eV_per_atom": -1.694, "spread_of_the_formation_energy_over_BEEF-vdW's_ensemble_in_eV_per_atom": 0.281}, "notes_on_the_results": {"notes": ["The crystal was relaxed again in BEEF-vdW, and its volume grew by 1.3%.", "Formation energy: −1.694 eV per atom, with a spread of 0.281, from hcp Y (space group P6_3/mmc) and N₂ molecules."], "on_the_method": {"uncertainty_of_the_calculation": {"formation energy": "0.28 eV per atom"}}}, "run_times": {"this_calculation": ["VASP, BEEF-vdW single point, 3 runs (2 atoms): from 12 s (6×6×6 k-mesh, light settings) to 28 s (9×9×9 k-mesh) on 16 vCPUs (AMD EPYC), summing to 59 s.", "The learned potential PET-OMat, finite-difference Hessian to precondition DFT's relaxation (2 atoms): 9 s on 4 vCPUs (AMD EPYC).", "VASP, BEEF-vdW relaxation (2 atoms, 7×7×7 k-mesh, 3 steps): 32 s on 16 vCPUs (AMD EPYC).", "VASP, BEEF-vdW single point with its error ensemble, 3 runs (2 atoms): from 11 s (9×9×9 k-mesh) to 3.0 min (1 k-point) on 16 vCPUs, summing to 3.8 min.", "Together these used 85 vCPU-minutes."]}}